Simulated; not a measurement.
{"formula": "YCoIr2Ga4", "space_group": "R-3m", "property": "magnetic moments under pressure", "method": {"name": "r²SCAN, from cells of slightly less and more volume with the shape and atoms relaxed, at 0 K", "program": "dft", "known_error": "In our tests of r²SCAN on three strongly magnetic metals, the net moment's fall with pressure was within 12% of the measured one in two of them, but three times too small in YFe₂, and in 29 crystals whose d ln m/d ln V was 1 or more, another meta-GGA found no magnetic order in half, and typically differed by a factor of two in the rest."}, "notes": ["The values leave out spin–orbit coupling.", "The remaining notes are on the crystal's structure and ground state.", "r²SCAN puts the magnetic metals Cr, Fe and Co too low in energy beside many of their compounds, so one that has been made can seem unstable, most of all where that element is among its competing phases.", "r²SCAN can give a metal moments that are too large, or that the real one lacks, and can choose the wrong order."], "caution": "The crystal's structure or ground state is in some doubt; see the notes after the results.", "values": {"log_moment_slope_with_log_volume": 1.97, "hydrostatic_bulk_modulus_GPa": 127}, "structure": {"cell": {"a": 4.178, "c": 25.382}, "sites": [["Y", "3a", 0, 0, 0], ["Co", "3b", 0, 0, 0.5], ["Ir", "6c", 0, 0, 0.2361], ["Ga", "6c", 0, 0, 0.134], ["Ga", "6c", 0, 0, 0.4016]], "relaxed_in": "r²SCAN", "starting_structure": "a calculated one from the Alexandria database"}, "ground_state": {"method": "r²SCAN", "program": "dft", "energy_above_hull_meV_per_atom": 101, "magnetic_order": "antiferromagnetic"}, "notes_on_the_results": {"notes": ["With 2% less and more volume (steps of 0.02 in ln V), and the shape and atoms relaxed, in the same magnetic order, the pressure changes by +2.66 and −2.43 GPa, which is a bulk modulus of 127 GPa. Each 1% of volume changes a by 0.22% and c by 0.57%.", "The integral of the spin density's size, which is 0.22 μB per atom, changes by −4.16% when squeezed and by +3.73% when stretched, so d ln m/d ln V is 1.97.", "The remaining notes are on the crystal's structure and ground state.", "A non-collinear magnetic order, of which none was calculated, is likely to be lower.", "In its magnetic order, a distortion shifts atoms by up to 0.02 Å, which is averaged out in the structure that is given."]}, "run_times": {"this_property": ["r²SCAN relaxation in a fixed cell, 7 runs (32 atoms, 160 k-points, spin-polarised): from 2.5 min (2 steps) to 4.4 min (3 steps) on 16 vCPUs (Intel Xeon), summing to 24 min."]}}